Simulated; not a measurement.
{"formula": "Ba2LaSbO6", "space_group": "C2/m", "property": "refractive index and optical absorption", "method": {"name": "r²SCAN by independent particles, moved to HSE06's gap, without excitons, local fields, phonons or spin–orbit coupling", "program": "dft", "known_error": "In our tests on 54 crystals with direct gaps over 1.2 eV, it missed the refractive index measured below the gap by 3% on average, while Abbe numbers were about a quarter too high, and absorption near the edge was often only half the measured."}, "notes": ["If p, d or f levels of Sb form a band edge, spin–orbit coupling mixes them, which can brighten a weak or forbidden transition, though not one that parity forbids, and can shrink the spread between polarisations. r²SCAN misplaces the f levels of La, so the transitions from or to them are unreliable.", "Coordinates of k are in the reciprocal axes of the conventional cell.", "The remaining notes are on the crystal's structure and ground state.", "The gap in r²SCAN is typically 20 to 30% too narrow, by our tests."], "structure": {"cell": {"a": 10.554, "b": 6.095, "c": 6.152, "beta": 125.24}, "sites": [["Ba", "4i", 0.2481, 0, 0.7441], ["La", "2a", 0, 0, 0], ["Sb", "2d", 0, 0.5, 0.5], ["O", "4i", 0.2721, 0, 0.2139], ["O", "8j", 0.0312, 0.2689, 0.3045]], "relaxed_in": "r²SCAN", "starting_structure": "a calculated one from the Materials Project"}, "values": {"refractive_index_at_long_wavelengths": 1.94, "electronic_permittivity": 3.76, "refractive_index_at_589_nm": 1.97, "refractive_index_at_589_nm_by_polarisation": {"nearly perpendicular to the bc plane": 1.97, "along b": 1.97, "at 9° from c": 1.98}, "birefringence_at_long_wavelengths": 0.016, "birefringence_at_589_nm": 0.017, "abbe_number": 43, "onset_of_direct_absorption_at_1_per_μm_eV": 6.25, "onset_above_band_gap_eV": 0.44, "onset_of_direct_absorption_at_10_per_μm_eV": 6.56, "direct_absorption_at_589_nm_per_μm": 0, "efficiency_of_an_ideal_solar_cell_0.5_μm_thick_by_direct_absorption_percent": 0.0}, "ground_state": {"method": "r²SCAN", "program": "dft", "energy_above_hull_meV_per_atom": 0, "magnetic_order": "none"}, "notes_on_the_results": {"notes": ["Every transition is moved up by 1.01 eV, which makes the least direct gap 5.83 eV, as in HSE06. The band gap in HSE06 is 5.80 eV, and without phonons nothing is absorbed between the two.", "The transition across r²SCAN's least direct gap, at the zone-boundary point k = (1, 0, 0), is forbidden or nearly so: its Kane energy 2|p|²/m is under 0.01 eV. The first transition at that point whose mean Kane energy is 1 eV or more lies 0.85 eV higher.", "Direct absorption that is under 1 per μm, but can still matter in a thick piece, begins at the least direct gap of 5.83 eV.", "Some polarisation reaches 1 per μm at 6.21 eV, and at 6.30 eV all of them do, a spread of 0.08 eV. The first polarisation lies at 11° from a and the last at 22° from c, 87° apart.", "Up to 13 eV, the mean ε₂, smoothed, has a peak of 6.7 at 8.0 eV.", "The onsets share the error of HSE06's gap. In our tests on crystals other than halides to which it gave 4 to 6 eV, HSE06 missed 14 measured band gaps by 0.4 eV on average, nearly always too narrow, and 28 edges of absorption by as much, either way.", "The remaining notes are on the crystal's structure and ground state.", "The crystal's relaxation began in space group P2_1/c with 20 atoms in the primitive cell, and ended within 0.03 Å of the higher symmetry of space group C2/m."]}, "run_times": {"this_property": ["HSE06 single point with band energies (10 atoms, 3×3×3 k-mesh, bands at 3 k-points): 8 s on 16 vCPUs (AMD EPYC).", "r²SCAN single point with independent-particle optics, 2 runs (10 atoms, 5×5×5 k-mesh): 17 s (1 k-point for the optics, 43 empty bands) and 5.3 min (56 empty bands) on 4 vCPUs (AMD EPYC).", "Together these used 25 vCPU-minutes."]}}